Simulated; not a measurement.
{"material": "P6₃/mmc Sm(0001) on P6₃/mmc Pr(0001)", "family": "joints between two conductors", "design": {"substrate": "Pr", "film": "Sm", "fit": 1}, "method": "One abrupt interface between two stoichiometric slabs in vacuum, at 0 K, with the film strained to the substrate. Indices are on the axes of each space group's standard setting. Each crystal was relaxed beforehand in r²SCAN+rVV10 in VASP. The learned potential PET-MAD ranked its faces and endings, and with D3 chose the arrangement, and but for magnetic metals and some other magnets set the film's thinning and inner displacements and each slab's far face, which DFT holds as they are. r²SCAN+rVV10 in our DFT code (PAW, 480 eV, dipole correction) relaxed up to 6 Å on each side of the interface, and the same atoms of each slab alone, for up to three pairs of endings. The values are those of the pair with the highest work of separation less the cost of its two cuts, which is the potential's less what the bare slabs gain in DFT.", "check_against_measurements": {"summary": "The works were compared with published values for 30 pairs. The 6 pairs of solid elements, whose values rest on estimated surface energies, were 0.27 J/m² off (root mean square), but the 24 of a metal on a carbide, nitride or boride, mostly measured as liquid drops and then raised by 28% (the median by which the solid metals' calculated surface energies exceed their liquids' measured surface tensions), were 1.3 J/m² too high on average, and their differences hardly beat predicting none (1.15 against 1.26 J/m²). The work functions of 41 faces, nearly all of elements, were 0.31 eV off, and 0.11 eV too low on average. Works between other compounds, and the distance, are unchecked. About a fifth of the library was added after this comparison: most of its magnets, ordered alloys and semimetals, every crystal of over 24 atoms, and those with Pr, Nd or a noble gas.", "properties": {"work of separation": {"bar": "missed, with an error in a change of 1.18 J/m², against a bar of 0.45 and 1.44 for predicting no change", "least_change_taken_as_resolved": "1.45 J/m²"}, "contact potential": {"bar": "missed, with an error in a change of 0.41 eV, against a bar of 0.30 and 0.82 for predicting no change", "least_change_taken_as_resolved": "0.45 eV"}}}, "known_limit": "Where our DFT code holds a lanthanide's 4f shell in the core, it uses pslibrary's PAW files with an added f projector. That projector was set by agreement with VASP, so a repeat in VASP isn't wholly independent.", "warnings": ["The 4f electrons of Pr and Sm are held in the core, as for a trivalent atom, by pslibrary's PAW files with an added f projector that was set by agreement with VASP.", "Nothing tests how far the two crystals would react in time, or whether this interface could be grown. Other faces, endings or oxygen contents can give very different values."], "caution": "Some of these results are doubtful; see the notes after them.", "substrate": {"formula": "Pr", "space_group": "P6_3/mmc", "lattice_lengths_A": [3.727, 3.727, 11.948], "face": "(0001)", "cells_in_the_ending": 1, "outer_planes_before_relaxing": "Pr, Pr at 3.0 Å", "bare_work_function_eV": 3.35}, "film": {"formula": "Sm", "space_group": "P6_3/mmc", "lattice_lengths_A": [3.631, 3.631, 11.685], "face": "(0001)", "cells_in_the_ending": 1, "outer_planes_before_relaxing": "Sm, Sm at 2.9 Å", "note": "The lattice lengths are the unstrained crystal's, and the bare levels the strained film's.", "bare_work_function_eV": 3.31}, "fit": "1 cell of Sm(0001) on 1 of Pr(0001), with [2-1-10] along [11-20], in 12.0 Å² and 8 atoms; the film is strained by +2.6% and +2.6% in the plane and −1.6% along its normal", "values": {"work_of_separation_J_per_m2": 1.95, "shortest_distance_across_A": 3.56, "contact_potential_eV": -0.04}, "standard_errors": {}, "definitions": {"work_of_separation_J_per_m2": "The energy to part the interface into two relaxed slabs, with the film still strained.", "shortest_distance_across_A": "The shortest distance between an atom of the substrate and one of the film.", "contact_potential_eV": "The film's work function less the substrate's, on the bare faces that join."}, "search": ["the learned potential PET-MAD, with D3's dispersion, relaxed 32 placings, and has a work of separation of 2.00 J/m² for this one", "Pr ends, before relaxing and in one cell of its face, in Pr, Pr at 3.0 Å", "Sm ends, before relaxing and in one cell of its face, in Sm, Sm at 2.9 Å", "the potential has no spin, and was given La in place of Pr and Y in place of Sm"], "other_endings": [], "bonding": "shortest distance across 3.56 Å (Sm–Pr, the film's atom first); contacts within 1.17 times their covalent radii and 0.7 Å of both atoms' shortest: Sm–Pr 24.9 per nm² at 3.56–3.64 Å", "structure": {"cell_A": [[3.727, 0.0, 0.0], [-1.864, 3.228, 0.0], [0.0, 0.0, 33.6]], "symbols": "Pr Pr Pr Pr Sm Sm Sm Sm", "substrate_atoms": 4, "positions_from_the_learned_potential_A": [[0.0, 2.15, 6.79], [-1.85, 3.22, 9.57], [2.06, 1.03, 12.76], [-0.56, 2.49, 15.43], [3.1, 0.43, 26.81], [1.24, 1.51, 24.07], [-0.62, 2.6, 21.18], [1.24, 1.51, 18.38]], "relaxed_positions_A": [[0.0, 2.15, 6.79], [-1.85, 3.22, 9.57], [2.07, 1.01, 12.58], [-0.59, 2.52, 15.59], [3.09, 0.42, 26.94], [1.23, 1.5, 24.2], [-0.65, 2.59, 21.31], [1.22, 1.5, 18.48]], "largest_force_eV_per_A": 0.039}, "notes_on_the_results": {"warnings": ["The joined cell has rearranged, moving an atom of Pr in Pr by 1.5 Å, and another search could end elsewhere."]}, "run_times": ["structure search with the learned potential PET-MAD and D3 (8 atoms): 53 s on 16 vCPUs (AMD EPYC).", "r²SCAN+rVV10 relaxation of a slab in our DFT code, 3 runs (4 to 8 atoms): 31 to 210 s each on 16 vCPUs (AMD EPYC, Intel Xeon).", "r²SCAN+rVV10 single point of a slab in our DFT code, 3 runs (4 to 8 atoms): 11 to 30 s each on 16 vCPUs (AMD EPYC)."]}